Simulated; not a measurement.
{"series": "Ti in silicides, on a metal's site", "what_changes": "the host", "about": "These values are gathered from the members' own records, and the series may have further members that aren't given here. A pair of members is compared in the methods that have both. The methods disagree on it if two put it in opposite orders, each by more than any stated margin, and it's otherwise too close to tell if one is within that margin. Signs are counted likewise. A percentage is null where the mean size is within the margin. Agreement between methods doesn't show that they're right.", "quantities": [{"quantity": "the solution energy from the guest's element, with the replaced atom going to its own pure element, in eV", "methods_and_checks": [{"for": ["VSi₂ (V site)", "CoSi (Co site)"], "about": "The other methods are single points. These solution energies haven't been checked against measurements."}, {"for": ["CoSi₂ (Co site)", "NiSi (Ni site)", "NiSi₂ (Ni site)", "Ni₂Si (Ni site)", "Ni₃Si (Ni site)", "ZrSi₂ (Zr site)", "NbSi₂ (Nb site)", "MoSi₂ (Mo site)", "Mo₃Si (Mo site)", "CsCl-type RuSi (Ru site)", "RhSi (Rh site)", "Pd₂Si (Pd site)", "TaSi₂ (Ta site)", "WSi₂ (W site)", "IrSi (Ir site)"], "about": "Calculated in the DFT code at 0 K, at r²SCAN's structures, which began from a learned potential's search. The other methods are single points. These solution energies haven't been checked against measurements."}], "members": [{"member": "VSi₂ (V site)"}, {"member": "CoSi (Co site)"}, {"member": "CoSi₂ (Co site)", "r²SCAN": 2.15, "PBEsol": 2.38, "RPBE": 2.08, "optB86b-vdW": 2.18}, {"member": "NiSi (Ni site)", "r²SCAN": 1.36, "PBEsol": 1.43, "RPBE": 1.19, "optB86b-vdW": 1.24}, {"member": "NiSi₂ (Ni site)", "r²SCAN": 2.01, "PBEsol": 2.02, "RPBE": 1.78, "optB86b-vdW": 1.74}, {"member": "Ni₂Si (Ni site)", "r²SCAN": 0.25, "PBEsol": 0.35, "RPBE": 0.19, "optB86b-vdW": 0.2}, {"member": "Ni₃Si (Ni site)", "r²SCAN": -0.1, "PBEsol": -0.02, "RPBE": -0.12, "optB86b-vdW": -0.15}, {"member": "ZrSi₂ (Zr site)", "r²SCAN": 0.62, "PBEsol": 0.53, "RPBE": 0.55, "optB86b-vdW": 0.57}, {"member": "NbSi₂ (Nb site)", "r²SCAN": -0.03, "PBEsol": -0.09, "RPBE": -0.03, "optB86b-vdW": -0.11}, {"member": "MoSi₂ (Mo site)", "note": "Its own record lists a doubt.", "r²SCAN": 0.43, "PBEsol": 0.28, "RPBE": 0.34, "optB86b-vdW": 0.23}, {"member": "Mo₃Si (Mo site)", "r²SCAN": -0.94, "PBEsol": -0.91, "RPBE": -0.81, "optB86b-vdW": -0.93}, {"member": "CsCl-type RuSi (Ru site)", "r²SCAN": 1.39, "PBEsol": 1.23, "RPBE": 1.24, "optB86b-vdW": 1.13}, {"member": "RhSi (Rh site)", "r²SCAN": 1.06, "PBEsol": 1.09, "RPBE": 0.99, "optB86b-vdW": 0.94}, {"member": "Pd₂Si (Pd site)", "r²SCAN": 0.07, "PBEsol": 0.18, "RPBE": 0.1, "optB86b-vdW": 0.13}, {"member": "TaSi₂ (Ta site)", "r²SCAN": -0.36, "PBEsol": -0.42, "RPBE": -0.37, "optB86b-vdW": -0.44}, {"member": "WSi₂ (W site)", "note": "Its own record lists a doubt.", "r²SCAN": -0.31, "PBEsol": -0.42, "RPBE": -0.38, "optB86b-vdW": -0.46}, {"member": "IrSi (Ir site)", "r²SCAN": -0.02, "PBEsol": -0.05, "RPBE": -0.03, "optB86b-vdW": -0.14}]}, {"quantity": "the migration barrier of the guest and a vacancy as a pair, along the easiest direction, in eV"}, {"quantity": "the activation energy at a fixed concentration of vacancies, in eV"}, {"quantity": "the binding energy of the lowest pair of the guest and a vacancy, positive where they attract, in eV"}]}